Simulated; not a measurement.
{"formula": "GaICl", "space_group": "C2/m", "property": "spin–orbit splittings at the band edges", "method": {"name": "r²SCAN with spin–orbit coupling", "program": "dft", "known_error": "In our tests on 11 semiconductors with no atom heavier than tellurium, r²SCAN's split-off energies were typically 5% under the measured ones (in Carrier and Wei, arXiv:cond-mat/0403409), while its gaps are usually too narrow, and its spin splittings have had only one test against measurement (Sakano et al., arXiv:1205.3005)."}, "notes": ["The bands, and so the gap, were made self-consistent with spin–orbit coupling, with no atom moved.", "The crystal has an inversion, which with time reversal keeps every level twofold, so no band's spins are split.", "Coordinates of k are in the reciprocal axes of the conventional cell.", "The remaining notes are on the crystal's structure and ground state.", "The gap of a halide in r²SCAN+rVV10 is typically 25 to 35% too narrow, by our tests."], "values": {"r²SCAN_gap_without_the_coupling_eV": 2.51, "r²SCAN_gap_with_the_coupling_eV": 2.44, "valence_top_at": "zone-boundary point k = (1, 0, 0)", "conduction_bottom_at": "near k = (0.06, 0.49, 0.49)", "valence_spin_splitting_meV": 0, "valence_spin_splitting_coefficient_α_eV_Å": 0, "conduction_spin_splitting_meV": 0, "conduction_spin_splitting_coefficient_α_eV_Å": 0}, "structure": {"cell": {"a": 16.364, "b": 3.984, "c": 6.5, "beta": 106.46}, "sites": [["Ga", "4i", 0.0757, 0, 0.0264], ["I", "4i", 0.3779, 0, 0.1934], ["Cl", "4i", 0.1626, 0, 0.3447]], "relaxed_in": "r²SCAN+rVV10", "starting_structure": "a calculated one from the Alexandria database"}, "ground_state": {"method": "r²SCAN+rVV10", "program": "dft", "energy_above_hull_meV_per_atom": 15, "magnetic_order": "none"}, "notes_on_the_results": {"notes": ["Without the coupling, neither edge is a threefold level that lies clear of the other bands, so no split-off energy is given."]}, "run_times": {"this_property": ["r²SCAN single point, 2 runs (6 atoms): 10 s (200 k-points) and 13 s (48 k-points) on 4 vCPUs.", "r²SCAN single point with band energies, 2 runs (6 atoms, 48 k-points): 8 s (bands at 13 k-points) and 27 s (bands at 87 k-points) on 4 vCPUs.", "r²SCAN+SOC single point with band energies (6 atoms, 48 k-points, with a search for the band edges over many further k-points): 11 s on 16 vCPUs (AMD EPYC).", "Together these used 6.8 vCPU-minutes."]}}